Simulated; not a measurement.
{"formula": "BaAg2F5", "space_group": "C2/m", "property": "electric field gradients and quadrupole couplings", "method": {"name": "r²SCAN+rVV10", "program": "dft", "known_error": "In our tests on 74 crystals, none a known magnet or with a U, 83 quadrupole couplings lay typically 10% from the measured ones, but small ones can be far off, and in four salts with nearly degenerate d orbitals Fe's Mössbauer splittings were mostly 1.6 to 3 times too large."}, "notes": ["The gradients are for atoms at rest. Vzz is the tensor's principal value of largest size. A coupling is the size of eQVzz/h, for the isotope's tabulated quadrupole moment Q (Stone, IAEA, INDC(NDS)-0833, 2021). A site's number counts its element's sites in the structure's order.", "The gradients are those of the magnetic state, whose order, uneven filling of the orbitals or slight distortion can give a site a gradient or an asymmetry that the structure's symmetry forbids. Where it makes a site's atoms differ, the largest is given. An NQR line leaves out the hyperfine field of that order, which would split it.", "The remaining notes are on the crystal's structure and ground state.", "Without a U, r²SCAN+rVV10 can turn an insulating oxide or halide with moments into a metal.", "r²SCAN+rVV10 can give a metal moments that are too large, or that the real one lacks, and can choose the wrong order."], "caution": "Some of these results are doubtful; see the notes after them.", "structure": {"cell": {"a": 13.5, "b": 4.247, "c": 4.243, "beta": 103.3}, "sites": [["Ag", "4i", 0.3154, 0, 0.3595], ["Ba", "2a", 0, 0, 0], ["F", "2d", 0, 0.5, 0.5], ["F", "4i", 0.1455, 0, 0.6012], ["F", "4i", 0.3561, 0, 0.8929]], "relaxed_in": "r²SCAN+rVV10", "starting_structure": "a calculated one from the Alexandria database"}, "values": {"sites": {"Ag": {"Vzz_1e21_V_per_m2": -4.88, "asymmetry": 0.53}, "Ba": {"Vzz_1e21_V_per_m2": 1.67, "asymmetry": 0.4, "Vzz_axis": "towards a neighbouring F", "isotope": "137Ba", "quadrupole_coupling_size_MHz": 9.51, "highest_NQR_line_MHz": 4.88}, "F1": {"Vzz_1e21_V_per_m2": 0.47, "asymmetry": 0.69}, "F2": {"Vzz_1e21_V_per_m2": 9.06, "asymmetry": 0.23}, "F3": {"Vzz_1e21_V_per_m2": 8.82, "asymmetry": 0.04}}}, "ground_state": {"method": "r²SCAN+rVV10", "program": "dft", "energy_above_hull_meV_per_atom": 40, "magnetic_order": "antiferromagnetic"}, "notes_on_the_results": {"notes": ["At Ag, F1, F2 and F3, a coarser mesh of k-points may change the gradient by up to a quarter, or by 0.04 × 10²¹ V/m² where it is small.", "The remaining notes are on the crystal's structure and ground state.", "The crystal's relaxation began in space group I4/mmm with 8 atoms in the primitive cell, and didn't keep that symmetry."]}, "run_times": {"this_property": ["r²SCAN+rVV10 single point with electric field gradients, 2 runs (16 atoms, spin-polarised): 51 s (432 k-points) and 76 s (900 k-points) on 16 vCPUs (AMD EPYC)."]}}